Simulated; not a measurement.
{"formula": "Li2PtH6", "space_group": "Fm-3m", "property": "point defect", "of": {"defect": "Pt on Li's site"}, "method": {"name": "r²SCAN supercell at one k-point, searched from several starting structures in PBEsol, corrected for its size, and set against HSE06's band edges", "program": "VASP 6.6.1, with our DFT code for the band edges and the permittivity, and pydefect 0.10.1 for the correction"}, "notes": ["The band edges are HSE06's, by our DFT code, 3.9 eV apart. Aligned by the mean electrostatic potential, HSE06's valence-band top lies 0.37 eV below r²SCAN's, and its conduction-band bottom 0.23 eV above r²SCAN's, whose gap is 3.30 eV with the supercell's settings. These values leave out spin–orbit coupling, which narrows the ground state's gap by 0.06 eV. Unless it is said below, a deep level stays put while those edges move, so its depth changes by that edge's shift.", "The remaining notes are on the crystal's structure and ground state.", "The gap in r²SCAN is typically 20 to 30% too narrow, by our tests."], "caution": "Some of these results are doubtful; see the notes after them.", "structure": {"cell": {"a": 6.692}, "sites": [["Li", "8c", 0.25, 0.25, 0.25], ["Pt", "4a", 0, 0, 0], ["H", "24e", 0.2436, 0, 0]], "relaxed_in": "r²SCAN", "starting_structure": "a calculated one from the Materials Project"}, "values": {"stable_charges": null, "transition_levels": null, "formation_energy_with_fermi_level_at_valence_band_top_eV": null, "formation_energy_with_fermi_level_in_mid_gap_eV": null}, "ground_state": {"method": "r²SCAN", "program": "our DFT code", "energy_above_hull_meV_per_atom": 0, "magnetic_order": "none"}, "notes_on_the_results": {"notes": ["Charges from +4 to −1 were calculated, in a supercell of 72 atoms whose images lie 9.5 Å apart. There, at one mean-value k-point, away from Γ, VASP relaxed 21 defect structures with PBEsol, and then, with r²SCAN, the best at each charge that the defect held. A relaxation stops, often at its first step in the second functional, once it is predicted to gain under 4 meV more in the first or 8 meV in the second, and that gain is counted. One that runs out of steps may have up to 50 meV left. The size correction (after Kumagai and Oba) uses a static permittivity of 12.3.", "The defect's levels aren't settled, since at a charge of +3, +1 and 0 the whole cell rearranged. Started from the same rearrangement, the perfect supercell gains nothing that matters in PBEsol, so the rearrangement is the defect's own, and reaches too far for this cell.", "The study goes on without counting those runs of the defect, so none of the numbers below is settled. As the Fermi level rises through the gap, the defect's charge goes from +4 to +2, then +1, then −1. (+4/+2) lies 0.73 eV above the valence-band top and 3.16 eV below the conduction-band bottom. It takes more than one electron at once (negative U), and there the charge +3 lies 0.67 eV higher. (+2/+1) lies 0.80 eV above the valence-band top and 3.10 eV below the conduction-band bottom. (+1/−1) lies 2.52 eV above the valence-band top and 1.37 eV below the conduction-band bottom. It takes more than one electron at once, but there the charge 0 lies 0.06 eV higher, so near that a negative U isn't shown.", "At a charge of +2, with one unpaired electron and 53% of the atoms' spin on one Pt, it has 5 H at 1.70 to 1.73 Å, where Li had 12 H at 2.37 Å (of which 7 H are now 2.89 to 3.38 Å away), and lies 1.0 Å off the site. At a charge of +4, with one unpaired electron and 70% of the atoms' spin on three Pt, it has 5 H at 1.71 to 2.56 Å, where Li had 12 H at 2.37 Å (of which 7 H are now 2.57 to 3.02 Å away), and 12 H atoms have moved 0.7 to 0.9 Å off their sites. At a charge of +1, it has 5 H at 1.69 to 2.22 Å, where Li had 12 H at 2.37 Å (of which 7 H are now 2.91 to 3.37 Å away), and lies 1.0 Å off the site, and 4 H atoms have moved 0.6 to 0.8 Å off their sites. At a charge of −1, it has 5 H at 1.74 to 1.90 Å, where Li had 12 H at 2.37 Å (of which 7 H are now 3.02 to 3.62 Å away), and lies 1.3 Å off the site.", "Formation energy, not settled: 2.27 eV with the Fermi level in mid-gap (−1.95 eV at the valence-band top and 1.47 eV at the conduction-band bottom), with chemical potentials, counted from the elements at 0 K, of −0.23 eV for Pt and −1.20 eV for Li, in equilibrium with solid Li₂PtH₄ from our own calculations and solid LiPt₃ from Alexandria. By these energies the crystal can't form from H₂ at 1000 K and 1 bar (−0.71 eV for H), so the growth that needs the least of that gas is taken, whether or not it is the best. Under the conditions that favour it least, it costs 1.37 eV more. Where the energy is below zero, the defect would form until it had moved the Fermi level.", "At a charge of −1 the defect can capture a hole from the valence-band top, which frees 2.46 eV. Its luminescence isn't settled, since its levels aren't, so these numbers are only for information. The atoms then rearrange, by 25.1 amu^½ Å in mass-weighted distance, and give 0.52 eV to phonons, so the emission peaks at 1.94 eV. Of that relaxation, 0.41 eV is the correction for the cell's size, mostly for the ions' polarisation beyond it. The motion and its forces are only those within the cell. An atom moves by 1.5 Å or more, so that distance is too long if a like site lies nearer. By the forces that set off that motion, the phonons' mean energy is 121 meV, and so the Huang–Rhys factor is 4.3. That makes the band 0.59 eV wide at half its height in the cold, and 0.60 eV at 300 K. The two states' parabolas cross 1.8 eV up, which is the classical barrier to capture without light. Any error in HSE06's gap passes into these energies. This capture is at the level (0/−1), 2.46 eV above the valence-band top and 1.44 eV below the conduction-band bottom. That isn't among the levels above, since the state at a charge of 0 misses being stable by 0.06 eV where it comes nearest. In that state, with one unpaired electron and 67% of the atoms' spin on two Pt, it has 5 H at 1.71 to 2.11 Å, where Li had 12 H at 2.37 Å (of which 7 H are now 2.86 to 3.38 Å away), and lies 1.0 Å off the site.", "At a charge of +3, +2, +1, 0 and −1 at least one starting structure didn't settle, or rearranged the whole cell, and is left out. Where Pt has a partly filled d or f shell, its levels are less sure, since r²SCAN misplaces such a shell.", "These further numbers aren't settled. States at a charge of +3, +1 and 0 aren't counted, since the whole cell rearranged. If they are counted, then by r²SCAN's own states, at +4, +3, +2, +1, 0 and −1, (+4/+3) lies 0.27 eV above the valence-band top, (+3/+1) lies 0.81 eV above the valence-band top, (+1/0) lies 1.26 eV below the conduction-band bottom and (0/−1) lies 1.13 eV below the conduction-band bottom. The formation energy in mid-gap is then 1.90 eV, under the conditions of growth that favour the defect most.", "No charge more positive than +4 was calculated, though it may reach one, so a level may be missing, and the formation energy too high. Each charge's spin was chosen at a k-point that splits degenerate levels, and in PBEsol unless another came close there, so a higher one may be the true one. Only the nearest neighbours are listed, so longer bonds may be left out."], "on_the_method": {"known_error": "This sort of defect wasn't checked systematically, but donors' levels deeper than 0.1 eV were 0.4 eV from measured ones on average, and anion vacancies' 0.6 eV; formation energies were 0.5 eV off for Schottky and Frenkel pairs, nearly all in halides, and a like calculation of neutral oxygen vacancies was 0.8 eV off."}}, "run_times": {"this_property": ["Our DFT code, HSE06 single point with band energies (9 atoms, 4×4×4 k-mesh, bands at 2 k-points): 4 s on 16 vCPUs (Intel Xeon).", "Our DFT code, r²SCAN single point with band energies (9 atoms, 6×6×6 k-mesh, bands at 4 k-points): 3 s on 4 vCPUs (AMD EPYC).", "Our DFT code, r²SCAN DFPT Γ-point phonons, permittivity and Born charges with their ground state (9 atoms, 5×5×5 k-mesh, 6×6×6 k-mesh for the field's response in a reduced basis, 10×10×10 k-mesh for the sum of the electric susceptibility): 71 s on 4 vCPUs (Intel Xeon).", "pydefect, finite-size charge corrections, 26 runs: 2 to 3 s each on 4 vCPUs (AMD EPYC), summing to 60 s.", "Its runs, timed or not, include those on the perfect crystal, and any on an element, but not those behind its hull of competing phases."]}}